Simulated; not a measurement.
{"formula": "ScAg3Au", "space_group": "Cm", "property": "orbital make-up of the electronic states", "method": {"name": "r²SCAN, with Löwdin's projections of the states", "program": "our DFT code", "known_error": "In our tests on 61 crystals, our DFT code and VASP agreed within 0.05 eV on a centre and 1 point on a share nine times in ten, but another choice of orbitals often changes a share by 10 to 60% of itself, and typically moves a centre by 0.1 eV, or by 0.3 for an early metal's d and 0.7 for a metal's p."}, "notes": ["Our DFT code projects the states on free atoms' orbitals, made orthogonal by Löwdin's method, and our own script averages over energy, so counts and shares are approximate.", "A shell's centre is the mean energy of the middle 80% of its filled states, over all its element's atoms, and its marks are the means around their 10% and 90% points. Its count includes its share of the bonds, so a formally empty shell has one too.", "Energies are from the Fermi level, and states are counted down to −12 eV, or −17 for Sc 3d. A shell may have gaps between its marks, so its centre is a mean and needn't be a level. Weight in a distant band can pull a mark far out, and the centre too.", "Densities of states are of both spins, and are converged to about 5%, except beside narrow peaks and in dips. Those at the Fermi level are averaged over about 0.1 eV, so beside a steep edge they take in its tail.", "The d shell of Sc is wide enough to take in part of the neighbours' states, so its weight in the filled states and at the Fermi level can be too high.", "These states are calculated without spin–orbit coupling, which would split Au 5d."], "caution": "Some of these results are doubtful; see the notes after them.", "values": {"filled_shells": {"Sc 3d": {"electrons_per_atom": 1.9, "centre_eV": -2.31, "lower_mark_eV": -6.0, "upper_mark_eV": -0.2}, "Ag 4d": {"electrons_per_atom": 9.8, "centre_eV": -5.05, "lower_mark_eV": -6.3, "upper_mark_eV": -3.7}, "Au 5d": {"electrons_per_atom": 9.7, "centre_eV": -4.8, "lower_mark_eV": -6.3, "upper_mark_eV": -3.5}}, "states_at_the_fermi_level_per_eV_per_atom": 0.33, "mean_states_per_eV_per_atom_in_ranges_from_the_fermi_level": {"−1.5 to 0 eV": 0.35, "−0.3 to 0 eV": 0.37, "0 to 0.3 eV": 0.27, "0 to 1.5 eV": 0.47}, "shares_at_the_fermi_level_percent": {"Sc 3d": 50, "Ag 4d": 6, "Au 5d": 3, "the rest": 42}, "states_at_the_fermi_level_per_eV_per_atom_of_its_element": {"Sc 3d": 0.83, "Ag 4d": 0.031, "Au 5d": 0.047}}, "structure": {"cell": {"a": 9.24, "b": 4.068, "c": 6.564, "beta": 134.12}, "sites": [["Sc", "2a", 0, 0, 0], ["Ag", "2a", 0.197, 0, 0.5894], ["Ag", "2a", 0.5925, 0, 0.7839], ["Ag", "2a", 0.7996, 0, 0.3936], ["Au", "2a", 0.3932, 0, 0.1805]], "relaxed_in": "r²SCAN", "starting_structure": "a calculated one from the Open Quantum Materials Database"}, "ground_state": {"method": "r²SCAN", "program": "our DFT code", "energy_above_hull_meV_per_atom": 44, "magnetic_order": "none"}, "notes_on_the_results": {"notes": ["Within 1.5 eV of the Fermi level the density of states, per eV and atom and averaged over about 0.1 eV, is highest (1.00) at +1.25 eV. Within 1.5 eV of the Fermi level it is lowest (0.19) at +0.65 eV.", "The rest of the states lies in shells that aren't named, such as most elements' outer s, or in no orbital, as between the atoms. At the Fermi level it is so large that the named shells are a poor description. Most metals' empty p shells aren't projected on, so their neighbours' counts and shares take in part of that weight."]}, "run_times": {"this_property": ["Our DFT code, r²SCAN single point with density of states (5 atoms, 10×10×10 k-mesh, 19×19×19 k-mesh for the density of states): 70 s on 16 vCPUs (AMD EPYC)."]}}